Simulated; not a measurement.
{"formula": "TiRhPtZn", "space_group": "I-4m2", "property": "relaxed structure and formation energy", "method": {"name": "r²SCAN", "program": "dft", "known_error": "On alloys and other crystals with few anions or none in our tests, it missed measured formation enthalpies by 0.05 eV per atom and volumes by 1.5% on average. Its competing phases and elements may have used one too. Put on one zero, their energies agreed within 0.13 meV per atom in nine of ten, but about one magnetic run in fifty ended in another state."}, "notes": ["A learned potential took the relaxation's first steps, and DFT finished it. No distortion of lower symmetry was looked for, except any that an order of spins or orbitals brings, so the crystal may be unstable against one.", "The values with spin–orbit coupling rest on a further run, with no atom moved. All the others leave it out.", "The hull is built from a list of measured and predicted phases of these elements, in the same method. Most of those were relaxed by a learned potential and then loosely by DFT, which in a few left the potential's cell as it was.", "In our tests the cohesive energies of 22 transition metals missed by 0.4 eV per atom on average, and a compound carries its elements' errors in proportion.", "The states at the Fermi level are averaged over about 0.1 eV.", "The formation energy is relative to ω-Ti (lower in r²SCAN than its usual form), fcc Rh, fcc Pt and hcp Zn.", "Our list of phases has no other structure of this formula, so none was compared."], "structure": {"cell": {"a": 4.046, "c": 6.973}, "sites": [["Ti", "2a", 0, 0, 0], ["Rh", "2c", 0, 0.5, 0.25], ["Pt", "2d", 0, 0.5, 0.75], ["Zn", "2b", 0, 0, 0.5]], "relaxed_in": "r²SCAN", "before_relaxation": {"source": "a calculated one from the Alexandria database", "space_group": "I-4m2", "cell": {"a": 4.066, "c": 7.082}, "sites": [["Ti", "2a", 0, 0, 0], ["Rh", "2c", 0, 0.5, 0.25], ["Pt", "2d", 0, 0.5, 0.75], ["Zn", "2b", 0, 0, 0.5]]}}, "values": {"formation_energy_eV_per_atom": -0.883, "energy_above_hull_meV_per_atom": 0, "cohesive_energy_eV_per_atom": 5.2, "band_gap_eV": 0.0, "states_at_fermi_level_per_eV_per_atom": 0.32, "unenhanced_sommerfeld_coefficient_mJ_per_K2_per_mol_of_atoms": 0.75, "density_g_per_cm3": 11.96, "volume_Å3_per_atom": 14.27, "magnetic_order": "none", "formation_energy_with_spin_orbit_eV_per_atom": -0.873, "band_gap_with_spin_orbit_eV": 0.0, "states_at_fermi_level_with_spin_orbit_per_eV_per_atom": 0.32, "dimensions_of_bonding": 3, "is_polar": false, "nearest_neighbours_Å": {"Rh–Zn": 2.67, "Ti–Pt": 2.67, "Ti–Rh": 2.67}, "neighbours": {"Ti": "4 Rh at 2.67 Å, 4 Pt at 2.67 Å and 4 Zn at 2.86 Å [cuboctahedron]", "Rh": "4 Ti at 2.67 Å, 4 Zn at 2.67 Å and 4 Pt at 2.86 Å [cuboctahedron]", "Pt": "4 Ti at 2.67 Å, 4 Zn at 2.67 Å and 4 Rh at 2.86 Å [cuboctahedron]", "Zn": "4 Rh at 2.67 Å, 4 Pt at 2.67 Å and 4 Ti at 2.86 Å [cuboctahedron]"}, "lowest_mixture_of_other_formulas": [{"formula": "TiPt2Zn", "space_group": "I4/mmm", "share_of_atoms": 0.5, "formation_energy_eV_per_atom": -0.906, "structure_is_from": "our own calculations"}, {"formula": "TiRh2Zn", "space_group": "Fm-3m", "share_of_atoms": 0.5, "formation_energy_eV_per_atom": -0.856, "structure_is_from": "the Materials Project"}], "energy_above_that_mixture_meV_per_atom": -2}, "notes_on_the_results": {"notes": ["No lower state came from starting with parallel or opposed spins."]}, "run_times": {"relaxation_and_ground_state": ["The learned potential PET-MAD, first guess at the structure, which DFT may not use (4 atoms): 10 s on 4 vCPUs (Intel Xeon).", "r²SCAN single point, 8 runs: from 7 s (4 atoms, 144 k-points, spin-polarised) to 31 s (8 atoms, 288 k-points, spin-polarised, light settings) on 4 vCPUs (AMD EPYC), summing to 2.1 min.", "r²SCAN relaxation (4 atoms, 9×9×9 k-mesh, 4 steps): 14 s on 4 vCPUs (AMD EPYC).", "r²SCAN relaxation (4 atoms, 3,888 k-points, 4 steps): 13 s on 16 vCPUs (AMD EPYC).", "r²SCAN single point with band energies (4 atoms, 800 k-points, bands at 301 k-points): 20 s on 4 vCPUs (AMD EPYC).", "r²SCAN single point with density of states (4 atoms, 14×14×14 k-mesh): 23 s on 4 vCPUs (AMD EPYC).", "r²SCAN+SOC single point with density of states (4 atoms, 14×14×14 k-mesh): 20 s on 16 vCPUs (AMD EPYC).", "Together these used 22 vCPU-minutes."]}}